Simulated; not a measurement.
{"formula": "PbTiO3", "space_group": "P4mm", "property": "a dopant's or impurity's charge states, levels and formation energy", "of": {"defect": "interstitial Mg"}, "series": ["Guests between the atoms in PbTiO3 (P4mm)", "Mg between the atoms in different crystals"], "results": {"r²SCAN": {"method": {"name": "r²SCAN supercell at one k-point, searched from several starting structures in PBEsol, corrected for its size, and set against HSE06's band edges, with the energies of the states that are stable or nearly so from a larger supercell of 115 atoms", "program": "VASP 6.6.1 for the supercells and the alignment of the band edges, and our DFT code for the host's permittivities, gap in HSE06 and competing phases, with our own scripts for the search, the relaxations and the size correction", "known_error": "As it's run here, against 10 measured levels of interstitials (all in Si or Ge), this method was 0.08 eV off on average, or 7% of the gap (18% at worst), where guessing mid-gap is 27% off. Any that it didn't find in the gap (2) count as at its edge. That passed our mark. The tests of the method as it's run here weren't blind: the calculation, and our rules for which values count, were refined after results on those cases had been seen, though nothing was fitted to them. Formation energies were checked only for 8 interstitial 3d metals in Si, and were 0.43 eV (16%) from measured ones on average, and mostly too low.", "formation_energies": "They are VASP's, all raised by 0.02 eV, which is our DFT code's difference from it on single points at a charge of +2, each with its own elements. That is because VASP's PAW files here are lighter."}, "values": {"host_band_gap_in_HSE06_eV": 3.06, "stable_charges": [2, 1, 0], "further_charges_may_be_stable": true, "transition_levels": [{"charges": "+2/+1", "rests_on": "the carrier's orbital in the distorted cell without it, which avoids self-interaction", "above_valence_band_eV": 2.83, "below_conduction_band_eV": 0.22}, {"charges": "+1/0", "above_valence_band_eV": null, "below_conduction_band_eV": null}], "formation_energy_with_fermi_level_at_valence_band_top_eV": {"+2": -0.89, "+1": 1.94, "0": null}, "formation_energy_with_fermi_level_in_mid_gap_eV": 2.16, "growth_for_these_energies": {"favours_the_defect": "most", "chemical_potentials_from_elements_at_0_K_eV": {"Mg": -3.49}, "in_equilibrium_with": ["elemental Pb", "solid MgTiO₃ from the Materials Project"]}, "unpaired_electrons": {"+2": 0, "+1": 1}}, "bader_charges": {"method": "Bader's partition of r²SCAN's density in our DFT code, on VASP's structures and spins, in units of e. They are usually much smaller than formal charges.", "by_the_cell's_charge": {"+2": {"guest": 1.72, "nearest_neighbours": [{"element": "O", "count": 4, "mean_charge": -1.38, "in_the_perfect_crystal": -1.27}]}}}, "second_code": {"method": "Our DFT code repeated the stable states in r²SCAN as single points on VASP's structures and spins, with its own PAW files and its own energies of the elements. It then searched each for a lower electronic state, with the spin free and the atoms held. The structures, the band edges, any change in a larger supercell and any hydrogen-like estimate are taken from the first calculation, so those aren't checked. For a localised carrier only the closed shell at its structure was repeated, since its energy is taken from that.", "levels_above_valence_band": {"(+2/+1)": {"VASP_eV": 2.83, "dft_eV": 2.87, "difference_as_percent_of_the_gap": 1.0}}, "formation_energy_from_the_elements_in_mid_gap": {"VASP_eV": -1.35, "dft_eV": -1.32, "difference_as_percent": 1.6}, "search_by_charge": {"+2": "It found no state more than 0.05 eV lower."}}}, "HSE06": {"method": {"name": "HSE06 supercell at one k-point, with the atoms relaxed from where r²SCAN left them after a search in PBEsol, and corrected for its size, with r²SCAN's changes of energy in a larger supercell of 115 atoms", "program": "Our DFT code, after the semilocal runs in VASP 6.6.1, with our own scripts for the search, the relaxations and the size correction", "known_error": "As it's run here, against 9 measured levels of interstitials (all in Si or Ge), this method was 0.13 eV off on average, or 12% of the gap (28% at worst), where guessing mid-gap is 26% off. Any that it didn't find in the gap (2) count as at its edge. That missed our pass mark, since it lacked over a fifth of the levels. It gave no value for 1 more. The tests of the method as it's run here weren't blind: the calculation, and our rules for which values count, were refined after results on those cases had been seen, though nothing was fitted to them."}, "values": {"host_band_gap_eV": 3.12, "stable_charges": [2, 1, 0], "further_charges_may_be_stable": true, "transition_levels": [{"charges": "+2/+1", "above_valence_band_eV": 2.67, "below_conduction_band_eV": 0.44}, {"charges": "+1/0", "above_valence_band_eV": null, "below_conduction_band_eV": null}], "capture_of_a_carrier": {"charge_before": 1, "captures": "hole", "zero_phonon_line_eV": 2.67, "relaxation_energy_eV": 0.88, "mean_phonon_energy_meV": 81, "huang_rhys_factor": 10.8, "classical_barrier_to_nonradiative_capture_eV": 0.92, "emission_peak_if_radiative_eV": 1.8, "emission_width_at_300_K_eV": 0.65}}}, "DD-RSH-CAM": {"method": {"name": "DD-RSH-CAM supercell at one k-point, with the atoms relaxed from where r²SCAN left them after a search in PBEsol, and corrected for its size, with r²SCAN's changes of energy in a larger supercell of 115 atoms", "program": "Our DFT code, after the semilocal runs in VASP 6.6.1, with our own scripts for the search, the relaxations and the size correction", "known_error": "As it's run here, against 9 measured levels of interstitials (all in Si or Ge), this method was 0.23 eV off on average, or 20% of the gap (54% at worst), and mostly too high, where guessing mid-gap is 26% off. Any that it didn't find in the gap (2) count as at its edge. That missed our pass mark, since it lacked over a fifth of the levels. It gave no value for 1 more. The tests of the method as it's run here weren't blind: the calculation, and our rules for which values count, were refined after results on those cases had been seen, though nothing was fitted to them."}, "values": {"host_band_gap_eV": 3.86, "stable_charges": [2, 1, 0], "further_charges_may_be_stable": true, "transition_levels": [{"charges": "+2/+1", "above_valence_band_eV": 2.72, "below_conduction_band_eV": 1.14}, {"charges": "+1/0", "above_valence_band_eV": null, "below_conduction_band_eV": null}], "capture_of_a_carrier": {"charge_before": 1, "captures": "hole", "zero_phonon_line_eV": 2.72, "relaxation_energy_eV": 1.12, "mean_phonon_energy_meV": 81, "huang_rhys_factor": 13.9, "classical_barrier_to_nonradiative_capture_eV": 0.57, "emission_peak_if_radiative_eV": 1.6, "emission_width_at_300_K_eV": 0.74}}}}, "agreement": "The functionals r²SCAN, HSE06 and DD-RSH-CAM agree that this defect can turn positive (a donor level), and that it is stable at a charge of +2, +1 and 0. A level counts here however deep it is, and needn't dope the crystal. Further charges may be stable in each. The one level that can be compared is (+2/+1): r²SCAN, HSE06 and DD-RSH-CAM put it 92%, 86% and 70% of the way up their gaps, and differ by 22% of the gap. Levels that aren't settled in r²SCAN, HSE06 and DD-RSH-CAM are left out of this comparison, and may differ more. These results aren't independent: the hybrids start from r²SCAN's structures and spins, or from each other's, and try no other charge, and r²SCAN takes HSE06's band edges.", "formation_energy_from_the_elements_in_mid_gap": {"about": "The guest comes from its element at 0 K, and any atom that it replaces returns to its own, so no compound limits their chemical potentials. The Fermi level is in the middle of HSE06's gap, and each method has its own lowest charge there. The elements have r²SCAN's structures and magnetic orders in each method, but for weak moments and moves worth under 0.05 eV, and any change that r²SCAN found in a larger supercell is added in each. Unless it's noted otherwise, the r²SCAN and rev-vdW-DF2 values are VASP's, shifted by our DFT code's difference from it on single points in r²SCAN. The HSE06 value comes from the same code and supercells as its levels, with no dispersion forces. The rev-vdW-DF2 value comes from single points in VASP on r²SCAN's structures and spins, at each charge within 0.5 eV of the lowest in r²SCAN. HSE06's and rev-vdW-DF2's formation energies haven't been checked against measurements.", "r²SCAN": {"program": "VASP, shifted towards our DFT code", "charge": 2, "energy_eV": -1.32}, "HSE06": {"program": "our DFT code", "charge": 2, "energy_eV": -1.29, "by_charge_with_fermi_level_at_valence_band_top_eV": {"+2": -4.41, "+1": -1.74}}, "rev-vdW-DF2": {"program": "VASP, shifted towards our DFT code", "charge": 2, "energy_eV": -1.08}, "agreement": {"on_the_sign": "they agree", "spread_eV": 0.24, "spread_as_percent_of_the_mean_size": 20}}, "explaining_quantities": {"about": "These are for the first supercell, and the charges that came out stable, except those whose energy is only an estimate. Each functional relaxes from the last one's structure, and stops once it's predicted to gain under 8 meV more (16 in r²SCAN, after its first step), so distances may be a few hundredths of an Å off its own minimum, or still the last one's. One k-point can split bonds that should be equal, by as much as 6% for a soft centre in a narrow gap, and so a splitting of that size doesn't show a real distortion. A guest's move off its site may be false too. Orbitals are Kohn–Sham ones at the supercell's one k-point, which misses the band edges, and count from that functional's own valence-band top with no correction for the cell's charge, so they aren't transition levels. The nearest atoms needn't all be bonded.", "host_band_edges_on_r²SCAN's_structure_with_the_mean_potentials_aligned": {"r²SCAN": {"valence_band_top_eV": 0.0, "conduction_band_bottom_eV": 2.14}, "HSE06": {"valence_band_top_eV": -0.37, "conduction_band_bottom_eV": 2.69}}, "host_static_permittivity_in_r²SCAN_principal_values": [16.8, 52.2, 52.2], "r²SCAN": {"moments_and_shares": "within VASP's atomic spheres", "by_charge": {"+2": {"nearest_atoms_Å": {"O": [1.93, 1.93, 1.93, 1.93]}, "largest_move_of_a_host_atom_Å": 1.26, "the_cell's_moment_μB": 0, "highest_filled_orbital": {"eV": -0.54, "percent_on_the_guest": 0}, "lowest_empty_orbital": {"eV": 2.11, "percent_on_the_guest": 0}}, "+1": {"nearest_atoms_Å": {"O": [1.92, 1.94, 1.94, 1.94]}, "largest_move_of_a_host_atom_Å": 1.25, "percent_of_the_trapped_carrier_on_the_guest": 0}}}, "HSE06": {"moments_and_shares": "Hirshfeld's and Voronoi's, in our DFT code", "by_charge": {"+2": {"nearest_atoms_Å": {"O": [1.93, 1.93, 1.93, 1.93]}, "largest_move_of_a_host_atom_Å": 1.3, "the_cell's_moment_μB": 0, "highest_filled_orbital": {"eV": -0.58, "percent_on_the_guest": 0}, "lowest_empty_orbital": {"eV": 3.12, "percent_on_the_guest": 0}}, "+1": {"nearest_atoms_Å": {"O": [1.93, 1.94, 1.94, 1.94]}, "largest_move_of_a_host_atom_Å": 1.27, "the_cell's_moment_μB": 1, "moment_on_the_guest_μB": 0.01, "highest_filled_orbital": {"eV": 2.06, "percent_on_the_guest": 0}, "lowest_empty_orbital": {"eV": 3.23, "percent_on_the_guest": 0}}}}, "DD-RSH-CAM": {"moments_and_shares": "Hirshfeld's and Voronoi's, in our DFT code", "by_charge": {"+2": {"nearest_atoms_Å": {"O": [1.92, 1.92, 1.92, 1.93]}, "largest_move_of_a_host_atom_Å": 1.31, "the_cell's_moment_μB": 0, "highest_filled_orbital": {"eV": -0.58, "percent_on_the_guest": 0}, "lowest_empty_orbital": {"eV": 3.85, "percent_on_the_guest": 0}}, "+1": {"nearest_atoms_Å": {"O": [1.92, 1.92, 1.93, 1.94]}, "largest_move_of_a_host_atom_Å": 1.29, "the_cell's_moment_μB": 1, "moment_on_the_guest_μB": 0.01, "highest_filled_orbital": {"eV": 1.22, "percent_on_the_guest": 0}, "lowest_empty_orbital": {"eV": 3.95, "percent_on_the_guest": 0}}}}}, "structure": {"host": {"relaxed_in": "r²SCAN", "relaxed_by": "our DFT code", "cell": {"a": 3.842, "c": 4.483}, "sites": [["Pb", "1a", 0, 0, 0], ["Ti", "1b", 0.5, 0.5, 0.4515], ["O", "1b", 0.5, 0.5, 0.8398], ["O", "2c", 0.5, 0, 0.3487]], "starting_structure": "a measured one from the Crystallography Open Database"}, "defect_in_r²SCAN": {"supercell_vectors_Å": [[7.685, -3.842, 4.483], [3.842, 7.685, -4.483], [-3.842, 7.685, 4.483]], "the_16_nearest_atoms_from_the_guest_by_charge_Å": {"+2": [["O", 1.92, 0.0, 0.21], ["O", -0.01, 1.92, 0.23], ["O", -0.01, -1.92, 0.2], ["O", -1.92, 0.0, 0.2], ["Pb", -0.13, 0.01, -2.75], ["Ti", 1.95, -1.99, 0.58], ["Ti", 1.96, 1.97, 0.64], ["Ti", -2.0, 1.96, 0.61], ["Ti", -2.0, -1.97, 0.59], ["Pb", -0.07, -0.08, 3.09], ["O", 1.9, -1.93, -2.25], ["O", 1.91, 1.95, -2.26], ["O", -1.94, -1.91, -2.33], ["O", -1.95, 1.93, -2.32], ["O", 2.0, -2.02, 2.33], ["O", -2.01, 1.98, 2.36]], "+1": [["O", -0.11, -1.91, 0.15], ["O", -0.01, 1.92, 0.21], ["O", -1.93, 0.01, 0.19], ["O", 1.93, 0.06, 0.16], ["Pb", -0.13, 0.02, -2.77], ["Ti", 1.94, -1.97, 0.62], ["Ti", -1.98, -1.96, 0.58], ["Ti", 1.97, 1.96, 0.62], ["Ti", -1.99, 1.96, 0.59], ["Pb", -0.05, -0.09, 3.06], ["O", 1.9, -1.93, -2.25], ["O", 1.91, 1.95, -2.28], ["O", -1.94, -1.91, -2.34], ["O", -1.95, 1.94, -2.32], ["O", -2.01, 1.98, 2.34], ["O", -1.99, -2.0, 2.34]]}}}, "notes": {"on all the methods": ["Charges from +2 to 0 were calculated, in a supercell of 60 atoms whose images lie 9.7 Å apart. There, at one mean-value k-point, away from Γ, VASP relaxed 22 defect structures with PBEsol, and then, with r²SCAN, the best at each charge that the defect held. A relaxation stops, often at its first step in the second functional, once it is predicted to gain under 4 meV more in the first or 8 meV in the second (16 after its first step), and that gain is counted. One that runs out of steps may have up to 50 meV left. The size correction (after Kumagai and Oba) uses a static permittivity of 17 to 52 by axis. Of the structures in PBEsol, 12 began from random places, at a charge of +2. Where PBEsol left other forms near the best there, the lowest few were relaxed in r²SCAN too. That stage found no clearly lower state that is counted.", "Only its likeliest places and some random ones were calculated, so a lower one may have been missed.", "A guest that takes a host atom's site, and leaves that atom between the others, can count as this defect too, but the search often misses such forms. The values aren't compared with those of the two as separate defects, which may cost less.", "Only the nearest neighbours are listed, so longer bonds may be left out.", "Every value leaves out spin–orbit coupling, which in r²SCAN narrows the host's gap by 0.02 eV (1%).", "The host was relaxed with its symmetry kept. On a coarser k-mesh that both codes took, VASP's gap with the supercell's PAW files differs from our DFT code's in HSE06 by −0.065 eV (−2.1%), and in DD-RSH-CAM by −0.062 eV (−1.7%). The conduction-band bottom is set by our DFT code's gap, so depths below it from VASP's cells would change by as much against VASP's own.", "DD-RSH-CAM's share of exact exchange comes from the electronic permittivity in r²SCAN, and wasn't made self-consistent. Fitted to the screening in the random-phase approximation on r²SCAN's bands, its inverse range is 1.40 Å⁻¹.", "The search can still miss a lower structure. In 91 settled defects of a random sample, twelve further random starting structures at each charge that they held lowered the least energy at some Fermi level by over 0.1 eV in 11, in r²SCAN's first supercell. The median of those falls was 0.4 eV (17% of the gap), and the largest 1.9 eV. Counting unstable charges too, 27 of 424 states fell by over 0.1 eV. This record's values include no such further random structures.", "To scale any error here, 0.1 eV is 3.3% of this crystal's gap in HSE06. The tests and other runs of ours that the methods' notes cite mostly used earlier builds of the programs."], "on r²SCAN": ["Aligned by the mean electrostatic potential, HSE06's valence-band top lies 0.37 eV below r²SCAN's, and its conduction-band bottom 0.55 eV above r²SCAN's, whose gap is 2.14 eV with the supercell's settings. Unless it is said below, a deep level stays put while those edges move, so its depth changes by that edge's shift.", "With r²SCAN, VASP also relaxed the states that are stable or nearly so in a larger supercell, of 115 atoms whose images lie 12.2 Å apart, and corrected them likewise. That changed their energies by −0.03 eV at +2 and −0.15 eV at +1 with the electron trapped. The results include those changes, while the structures are the first cell's. Any other charge takes the change of the nearest one that was repeated without a trapped carrier. Counting from the valence-band top, the first cell alone gave (+2/+1) at 2.96 eV; (+1/0) not settled. A still larger cell might move (+2/+1) by up to as much again, either way.", "At the level (+2/+1) the electron is localised on a single Ti (one with 5 O neighbours), though it is at the point of spreading. Its energy is taken from the orbital that it fills, in the distorted cell with that orbital empty, since r²SCAN would spread it out, and moves with the conduction-band bottom from r²SCAN to HSE06. The level (+1/0) isn't given: a further electron may well be held like the one before it, but this method can't show how deeply. It isn't known whether the defect can turn negative.", "At a charge of +2, it has 4 O at 1.93 Å, and one Pb atom has moved 1.3 Å away from it. At a charge of +1 the defect has the localised electron. 69% of its orbital is on one Ti. The Ti's 5 bonds to O, of 1.75 to 2.03 Å, lengthen by between 0.05 and 0.12 Å.", "From its element at 0 K, whatever else that would form, it costs 3.49 eV less.", "At a charge of +1 the defect can capture a hole from the valence-band top, which frees 2.83 eV. Its luminescence isn't settled, since its relaxation energy depends too much on the supercell. The atoms then move, by 1.6 amu^½ Å in mass-weighted distance. Any error in HSE06's gap passes into these energies.", "These numbers aren't settled, and are only for information. With the Fermi level at the valence-band top, the formation energy came out at 4.99 eV or less at a charge of 0. A bound isn't a run's energy, but that of the next charge with a weakly bound carrier added.", "O₂ is taken as no richer than at 1000 K and 1 bar, and all else is at 0 K. With the Fermi level less than 0.45 eV above the valence-band top its energy is below zero, so it would form until it had pushed the Fermi level back.", "In such a compound of Pb and Ti, HSE06's gap may be too wide as well as too narrow, and the levels' depths err with it. The edges' error also passes into the formation energies of charged states, and of those with a shallow or localised carrier.", "The chemical potentials rest on energies at 0 K in r²SCAN, by our DFT code, of the elements, the host and any competing phases, each relaxed within its symmetry and searched for lower magnetic states in small cells. Those phases were picked from lists of known and predicted crystals by earlier calculations and learned potentials' estimates, so one may have been missed. Unmeasured cells that seem to be only the host with a little of the guest weren't counted."], "on HSE06": ["Our DFT code then relaxed the perfect cell and two of the defect's structures in HSE06, on the same lattice. The perfect cell's atoms moved by up to 0.04 Å, which gained 0.22 eV, and the defect's structures were given the same moves beforehand. The valence-band top and the gap of 3.12 eV are HSE06's by our DFT code for the crystal's own cell, whose atoms were relaxed likewise, but on a k-mesh and with its symmetry kept. That widened the gap by 0.06 eV.", "At each structure's end our DFT code searched for a lower electronic state, with the net spin free. The atoms were held in that search, so it can miss a state that is lower only once they have moved. For the states that count it found none more than 0.03 eV lower.", "With r²SCAN, VASP also relaxed the states that are stable or nearly so in a larger supercell, of 115 atoms whose images lie 12.2 Å apart, and corrected them likewise. That changed their energies by −0.03 eV at +2 and −0.15 eV at +1. HSE06 wasn't run in that cell, and its energies at those charges are given the same changes. A still larger cell might move a level by up to as much again, either way. Any other charge takes the change of the nearest one that was repeated without a trapped carrier. Where its own electron is spread and not trapped, that state takes the change of the one without it.", "As the Fermi level rises through the gap, the defect's charge goes from +2 to +1, then 0. (+2/+1) lies 2.67 eV above the valence-band top and 0.44 eV below the conduction-band bottom. (+1/0) isn't settled: at a charge of 0, a further electron may well be held like the one before it, but this method can't show by how much. It isn't known whether the defect can turn negative.", "Counting from the valence-band top, the study from r²SCAN's energies, in HSE06's gap of 3.06 eV on r²SCAN's structure, has (+2/+1) at 2.83 eV; (+1/0) not settled. That study's energy at a charge of +1 isn't plain r²SCAN's, whose self-interaction tends to spread a carrier. The trapped electron's energy is taken from its orbital, as calculated in the same structure without that carrier.", "At a charge of +2, it has 4 O at 1.93 Å, and one Pb atom has moved 1.3 Å away from it. At a charge of +1, with one unpaired electron and 73% of the atoms' spin on one Ti, it has 4 O at 1.94 Å, and one Pb atom has moved 1.3 Å away from it.", "The defect's own relaxation in HSE06 gained 0.03 eV at +2 and 0.09 eV at +1.", "At a charge of +1 the defect can capture a hole from the valence-band top, which frees 2.67 eV. The atoms then move, by 1.6 amu^½ Å in mass-weighted distance, and give 0.88 eV to phonons, so the emission peaks at 1.80 eV. Of that relaxation, 0.32 eV is the correction for the cell's size, mostly for the ions' polarisation beyond it. The motion and its forces are only those within the cell. By the forces that set off that motion, the phonons' mean energy is 81 meV, and so the Huang–Rhys factor is 11. That makes the band 0.63 eV wide at half its height in the cold, and 0.65 eV at 300 K. The two states' parabolas cross 0.92 eV up, which is the classical barrier to capture without light. Any error in HSE06's gap passes into these energies. Stiff modes rule the phonons' mean energy, so the Huang–Rhys factor is a lower bound. This hybrid's light, as it's calculated here, wasn't checked against measurement.", "In such a compound of Pb and Ti, HSE06's gap may be too wide as well as too narrow, and the levels' depths err with it."], "on DD-RSH-CAM": ["Our DFT code then relaxed the perfect cell and two of the defect's structures in DD-RSH-CAM, on the same lattice. The perfect cell's atoms moved by up to 0.05 Å, which gained 0.43 eV, and the defect's structures were given the same moves beforehand. The valence-band top and the gap of 3.86 eV are DD-RSH-CAM's by our DFT code for the crystal's own cell, whose atoms were relaxed likewise, but on a k-mesh and with its symmetry kept. That widened the gap by 0.10 eV. DD-RSH-CAM's share of exact exchange falls from 100% at short range to 17% at long range, which is the inverse of the crystal's electronic permittivity, and is half way between at 0.3 Å. Where a band edge is made of d levels whose shell isn't full, DD-RSH-CAM's gap can be far too wide: by 1 to 3 eV in the monoxides from MnO to NiO (Liu et al., 2020, J. Phys.: Condens. Matter 32, 015502). In our tests it is 0.7 eV too wide in TiO₂, whose shell is empty, and in LiCoO₂, whose cobalt has no moment, it is 6.5 eV where HSE06 gives 4.2.", "At each structure's end our DFT code searched for a lower electronic state, with the net spin free. The atoms were held in that search, so it can miss a state that is lower only once they have moved. For the states that count it found none more than 0.03 eV lower.", "With r²SCAN, VASP also relaxed the states that are stable or nearly so in a larger supercell, of 115 atoms whose images lie 12.2 Å apart, and corrected them likewise. That changed their energies by −0.03 eV at +2 and −0.15 eV at +1. DD-RSH-CAM wasn't run in that cell, and its energies at those charges are given the same changes. A still larger cell might move a level by up to as much again, either way. Any other charge takes the change of the nearest one that was repeated without a trapped carrier. Where its own electron is spread and not trapped, that state takes the change of the one without it.", "As the Fermi level rises through the gap, the defect's charge goes from +2 to +1, then 0. (+2/+1) lies 2.72 eV above the valence-band top and 1.14 eV below the conduction-band bottom. (+1/0) isn't settled: at a charge of 0, a further electron may well be held like the one before it, but this method can't show by how much. It isn't known whether the defect can turn negative.", "Counting from the valence-band top, the study from r²SCAN's energies, in HSE06's gap of 3.1 eV, has (+2/+1) at 2.83 eV; (+1/0) not settled. That puts (+2/+1) 0.22 eV below HSE06's conduction-band bottom. That study's energy at a charge of +1 isn't plain r²SCAN's, whose self-interaction tends to spread a carrier. The trapped electron's energy is taken from its orbital, as calculated in the same structure without that carrier.", "At a charge of +2, it has 4 O at 1.92 Å, and one Pb atom has moved 1.3 Å away from it. At a charge of +1, with one unpaired electron and 82% of the atoms' spin on one Ti, it has 4 O at 1.93 Å, and one Pb atom has moved 1.3 Å away from it.", "The defect's own relaxation in DD-RSH-CAM gained 0.05 eV at +2 and 0.14 eV at +1.", "At a charge of +1 the defect can capture a hole from the valence-band top, which frees 2.72 eV. The atoms then move, by 2.0 amu^½ Å in mass-weighted distance, and give 1.12 eV to phonons, so the emission peaks at 1.60 eV. Of that relaxation, 0.31 eV is the correction for the cell's size, mostly for the ions' polarisation beyond it. The motion and its forces are only those within the cell. By the forces that set off that motion, the phonons' mean energy is 81 meV, and so the Huang–Rhys factor is 14. That makes the band 0.71 eV wide at half its height in the cold, and 0.74 eV at 300 K. The two states' parabolas cross 0.57 eV up, which is the classical barrier to capture without light. Any error in DD-RSH-CAM's gap passes into these energies. Stiff modes rule the phonons' mean energy, so the Huang–Rhys factor is a lower bound. This hybrid's light, as it's calculated here, wasn't checked against measurement."]}, "run_times": ["HSE06 single point, with a search for lower states, in our DFT code, 2 runs (60 to 61 atoms): 125 to 646 s each on 8 vCPUs (Intel Xeon).", "HSE06 relaxation, with a search for lower states, in our DFT code, 3 runs (60 to 61 atoms): 222 to 818 s each on 8 vCPUs (AMD EPYC, Intel Xeon).", "HSE06 band edges of the host in our DFT code (5 atoms): 8 s on 16 vCPUs (AMD EPYC).", "HSE06 relaxation of the host's own cell in our DFT code (5 atoms): 46 s on 8 vCPUs (Intel Xeon).", "HSE06 band edges of the host in our DFT code (5 atoms): 23 s on 8 vCPUs (Intel Xeon).", "DD-RSH-CAM single point, with a search for lower states, in our DFT code, 2 runs (60 to 61 atoms): 163 to 418 s each on 8 vCPUs (AMD EPYC).", "DD-RSH-CAM relaxation, with a search for lower states, in our DFT code, 3 runs (60 to 61 atoms): 459 to 3,280 s each on 8 vCPUs (AMD EPYC, Intel Xeon).", "DD-RSH-CAM band edges of the host in our DFT code (5 atoms): 13 s on 16 vCPUs (AMD EPYC).", "DD-RSH-CAM relaxation of the host's own cell in our DFT code (5 atoms): 74 s on 8 vCPUs (Intel Xeon).", "DD-RSH-CAM band edges of the host in our DFT code (5 atoms): 29 s on 8 vCPUs (AMD EPYC).", "HSE06 single point of a reference in our DFT code (2 atoms): 24 s on 8 vCPUs (AMD EPYC).", "r²SCAN single point, with a search for lower states, in our DFT code, 3 runs (60 to 61 atoms): 39 to 130 s each on 8 vCPUs (AMD EPYC, Intel Xeon).", "r²SCAN single point of a reference in our DFT code (2 atoms): 4 s on 8 vCPUs (AMD EPYC)."]}